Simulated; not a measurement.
{"formula": "SrIrPtAl5", "space_group": "Imm2", "property": "Mössbauer parameters", "of": {"nucleus": "193Ir"}, "method": {"name": "r²SCAN", "program": "dft", "known_error": "These runs use's own PAW data, which differ from the ground state's."}, "notes": ["Spin–orbit coupling is left out, which can move the gradients at and beside Ir and Pt. In our tests it moved some heavy elements' by next to nothing, and Bi's in Bi₂Se₃ by over half."], "structure": {"cell": {"a": 4.109, "b": 7.325, "c": 10.104}, "sites": [["Sr", "2a", 0, 0, 0], ["Ir", "2b", 0, 0.5, 0.2317], ["Pt", "2b", 0, 0.5, 0.7628], ["Al", "2b", 0, 0.5, 0.9986], ["Al", "4d", 0, 0.1864, 0.6613], ["Al", "4d", 0, 0.1923, 0.3381]], "relaxed_in": "r²SCAN", "starting_structure": "a calculated one from the Open Quantum Materials Database"}, "values": {"sites": {"Ir": {"isomer_shift_mm_per_s": 1.2, "quadrupole_splitting_mm_per_s": -0.74, "Vzz_1e21_V_per_m2": -4.58, "asymmetry": 0.54, "Vzz_axis": "along b"}}}, "ground_state": {"method": "r²SCAN", "program": "dft", "energy_above_hull_meV_per_atom": 32, "magnetic_order": "none"}, "notes_on_the_results": {"notes": ["The parameters are for atoms at rest. Velocities are for the γ ray of 73 keV. The splitting has the sign of eQVzz, for the ground level's tabulated quadrupole moment Q of +751 mb (Stone, IAEA, INDC(NDS)-0833, 2021).", "At Ir, a coarser mesh of k-points changes the quadrupole splitting by 0.06 mm/s.", "By Löwdin's projections in the DFT code, Ir's d orbitals hold 8.26 electrons, and dxy + dx²−y² − (dxz + dyz)/2 − dz² is +0.04, with z along the axis of Vzz. These counts move charge from anions to cations, so they compare only between sites with like neighbours, and to about 0.03 electron. A positive imbalance makes Vzz more positive, but uneven p orbitals, which aren't counted, often outweigh it.", "The isomer shift is against Ir metal, from the density at the nucleus by a straight line that is fitted to the measured shifts of 7 sites. So few sites make the known error itself unsure, and five of them are complex ions, which we calculated in salts of our own choice."]}, "run_times": {"this_property": ["r²SCAN single point with electric field gradients (8 atoms, 2,560 k-points): 94 s on 4 vCPUs (Intel Xeon).", "r²SCAN single point with electric field gradients on a coarser k-mesh as a check (8 atoms, 1,536 k-points): 60 s on 4 vCPUs (Intel Xeon).", "r²SCAN single point (8 atoms, 576 k-points): 24 s on 4 vCPUs (AMD EPYC).", "Together these used 12 vCPU-minutes."]}}